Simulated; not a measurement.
{"formula": "PaZrI4", "space_group": "Cm", "property": "magnetic ground state among collinear orders", "method": {"name": "r²SCAN+rVV10", "program": "dft", "known_error": "On compounds of Ce, Yb and the actinides in our tests, it told rightly whether a magnet has a net moment or is an antiferromagnet in 29 of 41, and gave moments to 30 of 43 that have no magnetic order. Its competing phases and elements may have used any of our builds. Put on one zero, their energies agreed within 0.13 meV per atom in nine of ten, but about one magnetic run in fifty ended in another state."}, "notes": ["The moments are spins alone, and a site's is that within a sphere whose radius is about 0.4 of its atom's shortest bond.", "The values with spin–orbit coupling rest on a further run, with no atom moved and the spins started along c. All the others leave it out.", "Few compounds of Pa have been made, so a missing competing phase is likelier than usual.", "A partly filled 5f shell has several states in r²SCAN, and a calculation can end in one that is up to 0.1 eV per atom above the lowest, with another gap and another ranking of the magnetic orders.", "The moments on protactinium are the spins alone, without the orbital moment, which opposes the spin and is usually as large or larger. The real moments on protactinium, and their order, may be quite different, or they may vanish.", "r²SCAN puts the filled 5f levels of protactinium too high and the empty ones too low, so the real gap may be much wider than r²SCAN's, as it was by 1.5 to 2 eV in our tests of three dioxides."], "caution": "Some of these results are doubtful; see the notes after them.", "structure": {"cell": {"a": 15.612, "b": 3.82, "c": 7.017, "beta": 101.42}, "sites": [["Pa", "2a", 0, 0, 0], ["Zr", "2a", 0.4928, 0, 0.6072], ["I", "2a", 0.1091, 0, 0.4349], ["I", "2a", 0.3753, 0, 0.1766], ["I", "2a", 0.6463, 0, 0.9275], ["I", "2a", 0.8512, 0, 0.6412]], "relaxed_in": "r²SCAN+rVV10", "starting_structure": "a calculated one from the Alexandria database"}, "values": {"magnetic_order": "antiferromagnetic", "kind_of_order_is_decided_in_this_method": true, "net_moment_μB_per_formula_unit": 0.0, "site_moments_μB": {"Pa": [0.96, -0.96]}, "with_spin_orbit": {"sizes_of_spin_moments_μB": {"Pa": 0.84}}, "without_it_on_the_same_k_points": {"sizes_of_spin_moments_μB": {"Pa": 0.96}}}, "ground_state": {"method": "r²SCAN+rVV10", "program": "dft", "energy_above_hull_meV_per_atom": 67}, "notes_on_the_results": {"notes": ["By their coarse meshes of k-points, the list's energies can be several meV off.", "Spins are parallel out to 3.82 Å, and opposed in all of the Pa–Pa pairs at 7.02 Å and in none at 7.64 Å.", "This is the lowest state found from 12 collinear starts. The list's distances and energies, per Pa, are from rougher runs with fewer k-points, on the structure relaxed from parallel spins. With the two compared states relaxed and with the full k-points, this state lies 7.9 meV per Pa below parallel spins. The list leaves out further states, from +55 up."]}}